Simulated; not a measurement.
{"kind": "a ferroelectric domain wall in a random alloy", "material": "Hf₀.₈₂₁Y₀.₀₈₉Nb₀.₀₈₉O₂", "phase": "the polar orthorhombic phase (Pca2₁), with its long axis a, its polar and spacer layers of oxygen stacked along b, and its polar axis c. Its non-polar parent is taken as the cubic fluorite", "condition": "on its own relaxed lattice", "wall": "180° wall on (010), with the tetragonal pattern reversed and the polar layers in register, which is locally Pbca", "domains": "B is A under the operation (a,b,−c) about a cation's site of the cubic fluorite. The tetragonal pattern is the oxygen columns' alternating shift along a.", "route": "As the wall moves, the threefold oxygens pass through the cations' plane, into the next tetrahedron along c. A layer that is half switched shears towards the monoclinic phase, and isn't counted as a form of this wall.", "method": "Plane-wave PAW DFT at 0 K, with no applied field and no zero-point energy, in the DFT code, whose builds are named with the runs below. The main method is r²SCAN+rVV10, on whose forces the structures were relaxed. The periodic cell has 168 sites and two walls, and is 35 Å long. It holds one random arrangement (number 1), with the guests spread evenly over the planes, and its lattice is the single domain's, relaxed in the host's shape. The wall's energy is the mean of four walls, from two cells in which the domains have changed places, so that the alloy's local preference for either domain cancels. One wall was then put at four places, 5.0 Å apart, which climbing elastic bands join. The learned potential PET-MAD proposed starts and steps. It relaxed 6 shaken copies of each single domain, 11 of each place of the wall and several starting paths for each band, and DFT tried the lowest. A copy of a single domain in which a row had reversed wasn't counted, though in a rich alloy one can be lower. The values in r²SCAN, PBEsol, LDA and HSE06 are single points on the main method's structures, stretched as each one's lattice of the pure host is, which tend to agree better than separate relaxations would. In a rich alloy the pure host's stretch leaves the other methods under stress. The DFT code's energies are on a shifted 2×2×1 k-mesh, at a cutoff of 540 eV (510 in HSE06). Its search for lower electronic states was on for each of those points, which were closed shells, without spin.", "numerical_checks": "One arrangement in a small cell is only a sample. Along one series of AlScN the wall's energy strayed from a smooth trend by up to about 20%. Barriers hold only for the cell that is named, since in AlN eight lone defects' effects on one changed by 100% of their mean size, on average, in a cell of twice the area.", "series": ["The 180° wall on (010), with the tetragonal pattern reversed and the polar layers in register, which is locally Pbca, moving so that the threefold oxygens pass through the cations' plane, into the next tetrahedron along c, in HfO₂ alloyed with Y and Nb in the ratio 1:1, in arrangement 1, changing the share of its Hf that is replaced", "The 180° wall on (010), with the tetragonal pattern reversed and the polar layers in register, which is locally Pbca, moving so that the threefold oxygens pass through the cations' plane, into the next tetrahedron along c, in HfO₂ with about 17% of its Hf replaced, in arrangement 1, changing the guests"], "lab_check": "No measured wall energy, barrier or binding energy was found for HfO₂ or ZrO₂, so these values are unchecked. Of the first twelve 180° walls calculated in Hf₀.₅Zr₀.₅O₂, the main method's lowest is the one that is locally Pbca, which is the one that has been imaged (PMC8814215). That is a weak test, since earlier calculations agree. A preprint's line scans find more La at two of HfO₂'s walls than in the domains (arXiv:2603.15041), and our mark, set beforehand, was that La paired with a vacancy binds by over 0.05 eV at more than half of the walls. It does so at four of the six that were calculated, one of them by only 0.07 eV, and the other two give no binding, since the vacancy hops. That too is weak, as it tests only a sign, and our rule for telling a hop was settled after those runs.", "wall_energy_mJ_per_m2": {"r²SCAN+rVV10": -39, "r²SCAN": -28, "PBEsol": -32, "LDA": -41, "HSE06": -19}, "mean_barrier_of_the_three_steps_in_both_directions_mJ_per_m2": {"r²SCAN+rVV10": 270, "r²SCAN": 277, "PBEsol": 262, "LDA": 276, "HSE06": 297}, "agreement": "The methods agree on the sign of the wall's energy, and span 54% of the largest value. The methods agree on the sign of the mean barrier to one step of the wall, and span 12% of the largest value.", "frame": "The wall lies in the xy plane, with the domain A above it and B below, and a step moves it upwards, so that B grows. From the non-polar parent, A's cations are shifted against its anions towards +x, and B's towards −x, and at a 90° wall both towards +z as well. A row is a line of atoms along x.", "steps": [{"band": 1, "cations_beside_the_oxygens_that_move": {"Hf": 7, "Nb": 1}, "barrier_upwards_and_downwards_eV": {"r²SCAN+rVV10": [0.772, 0.767], "r²SCAN": [0.781, 0.779], "PBEsol": [0.759, 0.754], "LDA": [0.813, 0.807], "HSE06": [0.856, 0.856]}}, {"band": 2, "cations_beside_the_oxygens_that_move": {"Hf": 6, "Y": 1, "Nb": 1}, "barrier_upwards_and_downwards_eV": {"r²SCAN+rVV10": [0.854, 0.953], "r²SCAN": [0.886, 0.993], "PBEsol": [0.833, 0.925], "LDA": [0.869, 0.947], "HSE06": [0.944, 1.062]}}, {"band": 3, "cations_beside_the_oxygens_that_move": {"Hf": 7, "Y": 1}, "barrier_upwards_and_downwards_eV": {"r²SCAN+rVV10": [1.01, 1.006], "r²SCAN": [1.052, 1.044], "PBEsol": [0.967, 0.964], "LDA": [0.978, 0.98], "HSE06": [1.121, 1.11]}}], "in_r²SCAN+rVV10": {"lattice_Å": {"a": 5.245, "b": 5.034, "c": 5.06}, "shift_between_the_domains_as_a_share_of_the_pure_host's": 1.014, "wall's_area_in_the_cell_Å2": 53.1, "pure_host's_wall_energy_mJ_per_m2": -39, "bonds_and_charges": {"about": "An ion's neighbours are the counter-ions within 1.27 times the mean of its three shortest bonds.", "in_a_single_domain": {"O": {"least_and_most_Bader_charge": [-1.39, -1.24]}, "Hf": {"ions_by_number_of_neighbours": {"7": 46}, "shortest_mean_longest_bond_Å": [1.973, 2.147, 2.358], "least_and_most_Bader_charge": [2.72, 2.74]}, "Y": {"ions_by_number_of_neighbours": {"7": 5}, "shortest_mean_longest_bond_Å": [2.107, 2.274, 2.39], "least_and_most_Bader_charge": [2.25, 2.26]}, "Nb": {"ions_by_number_of_neighbours": {"7": 5}, "shortest_mean_longest_bond_Å": [1.885, 2.071, 2.281], "least_and_most_Bader_charge": [2.87, 2.9]}}, "within_2.9_Å_of_the_walls": {"O": {"least_and_most_Bader_charge": [-1.38, -1.26]}, "Hf": {"ions_by_number_of_neighbours": {"7": 16}, "shortest_mean_longest_bond_Å": [1.977, 2.145, 2.28], "least_and_most_Bader_charge": [2.72, 2.74]}}}, "about_the_shift_between_the_domains": "It's the oxygens' travel on this route, which grows as the polar distortion weakens."}, "gap_on_the_k-mesh,_which_misses_Γ,_in_a_single_domain_and_with_the_walls_eV": {"r²SCAN+rVV10": [3.32, 3.27], "HSE06": [4.35, 4.3]}, "structure_in_r²SCAN+rVV10": {"about": "The atoms within 2.9 Å of the plane where the domains were joined, in Å.", "cell": [[5.06, 5.245, 0.0], [-5.06, 5.245, 0.0], [-0.033, 0.022, 35.174]], "atoms": ["O -0.572 1.956 -2.133", "O -3.019 5.896 -2.204", "O -0.641 4.584 -2.871", "O 1.956 3.316 -2.854", "O -0.548 7.230 -2.122", "O -3.118 0.719 -2.147", "O -5.615 4.588 -2.870", "Hf 0.092 0.186 -1.163", "Hf 2.645 2.489 -1.140", "Hf 0.078 5.444 -1.161", "Hf -2.440 2.460 -1.155", "O 1.357 1.379 0.160", "O -1.179 6.500 0.191", "O 1.310 3.907 -0.210", "O 3.854 4.029 -0.304", "O 1.345 6.633 0.210", "O -1.182 1.259 0.200", "O -3.742 3.894 -0.267", "O -1.217 4.007 -0.241", "Hf 0.027 2.798 1.145", "Hf -2.473 5.063 1.157", "Hf 0.047 8.076 1.147", "Hf 2.579 5.083 1.143", "O 0.591 1.898 2.813", "O -1.698 5.807 2.850", "O 0.671 4.587 2.177", "O 3.258 3.313 1.945", "O 0.624 7.153 2.888", "O -1.878 0.649 2.879", "O -4.328 4.555 2.126", "O -1.875 3.240 2.043"]}, "run_times": ["r²SCAN+rVV10 relaxation of the unit cell, with starts or steps proposed by the learned potential PET-MAD, and its Berry phases (12 atoms): 73 s on 8 vCPUs (AMD EPYC).", "r²SCAN+rVV10 relaxations and elastic bands of a clean wall in the DFT code, with starts or steps proposed by the learned potential PET-MAD (84 atoms): 2,595 s on 8 vCPUs (AMD EPYC).", "r²SCAN+rVV10 single points, with a search for lower electronic states (84 atoms): 558 s on 8 vCPUs (AMD EPYC).", "r²SCAN+rVV10 relaxations of the alloy's two single domains, in the DFT code, with starts or steps proposed by the learned potential PET-MAD (168 atoms): 551 s on 16 vCPUs (Intel Xeon 6975P-C).", "r²SCAN+rVV10 relaxations of the alloy with the wall at one place, in the DFT code, with starts or steps proposed by the learned potential PET-MAD, 5 runs (168 atoms): 196 to 367 s each on 16 vCPUs (AMD EPYC, Intel Xeon).", "r²SCAN+rVV10 elastic bands of one step of the wall, in the DFT code, with starts or steps proposed by the learned potential PET-MAD, 3 runs (168 atoms): 1,003 to 2,392 s each on 16 vCPUs (AMD EPYC, Intel Xeon).", "r²SCAN+rVV10 single points, with a search for lower electronic states (168 atoms): 3,146 s on 16 vCPUs (Intel Xeon).", "r²SCAN relaxation of the unit cell, with starts or steps proposed by the learned potential PET-MAD, and its Berry phases (12 atoms): 61 s on 8 vCPUs (AMD EPYC).", "r²SCAN single points, with a search for lower electronic states (168 atoms): 2,283 s on 16 vCPUs (AMD EPYC).", "PBEsol relaxation of the unit cell, with starts or steps proposed by the learned potential PET-MAD, and its Berry phases (12 atoms): 63 s on 8 vCPUs (AMD EPYC).", "PBEsol single points, with a search for lower electronic states (168 atoms): 385 s on 16 vCPUs (AMD EPYC).", "LDA relaxation of the unit cell, with starts or steps proposed by the learned potential PET-MAD, and its Berry phases (12 atoms): 55 s on 8 vCPUs (AMD EPYC).", "LDA single points, with a search for lower electronic states (168 atoms): 446 s on 16 vCPUs (Intel Xeon).", "HSE06 relaxation of the unit cell, with starts or steps proposed by the learned potential PET-MAD (12 atoms): 63 s on 8 vCPUs (AMD EPYC).", "HSE06 single points, with a search for lower electronic states (168 atoms): 9,176 s on 16 vCPUs (AMD EPYC)."]}